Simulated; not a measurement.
{"formula": "NaGaSiS4", "space_group": "Cmcm", "property": "refractive index and optical absorption", "method": {"name": "r²SCAN by independent particles, moved to HSE06's gap, without excitons, local fields, phonons or spin–orbit coupling", "program": "dft", "known_error": "In our tests on 54 crystals with direct gaps over 1.2 eV, it missed the refractive index measured below the gap by 3% on average, while Abbe numbers were about a quarter too high, and absorption near the edge was often only half the measured."}, "notes": ["The onsets share the error of HSE06's gap. In our tests on 150 semiconductors to which it gave 1 to 4 eV, HSE06 missed the measured gap by 0.3 eV on average, and was up to about 1 eV too narrow in ionic ones.", "The remaining notes are on the crystal's structure and ground state.", "The gap in r²SCAN is typically 20 to 30% too narrow, by our tests."], "values": {"refractive_index_at_long_wavelengths": 2.12, "electronic_permittivity": 4.48, "refractive_index_at_589_nm": 2.19, "refractive_index_at_589_nm_by_polarisation": {"along a": 2.08, "along b": 2.23, "along c": 2.24}, "birefringence_at_long_wavelengths": 0.137, "birefringence_at_589_nm": 0.156, "abbe_number": 22, "onset_of_direct_absorption_at_1_per_μm_eV": 3.58, "onset_above_band_gap_eV": 0.61, "onset_of_direct_absorption_at_10_per_μm_eV": 4.87, "direct_absorption_at_589_nm_per_μm": 0, "efficiency_of_an_ideal_solar_cell_0.5_μm_thick_by_direct_absorption_percent": 1.0}, "structure": {"cell": {"a": 7.732, "b": 11.374, "c": 7.089}, "sites": [["Na", "4a", 0, 0, 0], ["Ga", "4c", 0, 0.3692, 0.25], ["Si", "4c", 0, 0.6325, 0.25], ["S", "8f", 0, 0.2523, 0.5124], ["S", "8g", 0.2112, 0.5111, 0.25]], "relaxed_in": "r²SCAN", "starting_structure": "a calculated one from the Alexandria database"}, "ground_state": {"method": "r²SCAN", "program": "dft", "energy_above_hull_meV_per_atom": 40, "magnetic_order": "none"}, "notes_on_the_results": {"notes": ["Every transition is moved up by 0.69 eV, which makes the least direct gap 3.01 eV, as in HSE06. The band gap in HSE06 is 2.97 eV, and without phonons nothing is absorbed between the two.", "The transition across r²SCAN's least direct gap, at Γ, is forbidden or nearly so: its Kane energy 2|p|²/m is under 0.01 eV. The first transition at that point whose mean Kane energy is 1 eV or more lies 1.44 eV higher.", "Direct absorption that is under 1 per μm, but can still matter in a thick piece, begins at the least direct gap of 3.01 eV.", "Some polarisation reaches 1 per μm at 3.42 eV, and at 4.35 eV all of them do, a spread of 0.93 eV. By axis, it is first reached at 3.78 eV along a, 4.35 eV along b and 3.42 eV along c.", "Up to 10 eV, the mean ε₂, smoothed by 0.1 eV, has a peak of 9.4 at 7.6 eV.", "Sunlight (AM1.5G) offers 2.0 mA/cm² above the band gap of 2.97 eV, of which a film 500 nm thick on a mirror, with no reflection at its front, absorbs 0.4. With only the radiative loss of a perfect absorber with that gap, a film's efficiency would be 1.0%."]}, "run_times": {"this_property": ["HSE06 single point with band energies (14 atoms, 36 k-points, bands at 3 k-points): 22 s on 16 vCPUs (Intel Xeon).", "r²SCAN single point with independent-particle optics (14 atoms, 60 k-points, 30-point k-mesh for the optics, 109 bands, k·p interpolation between the k-points): 1.8 min on 4 vCPUs (Intel Xeon).", "r²SCAN single point with independent-particle optics (14 atoms, 60 k-points, 1 k-point for the optics, 24 empty bands): 19 s on 4 vCPUs (Intel Xeon).", "Together these used 14 vCPU-minutes."]}}